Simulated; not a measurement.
{"series": "added F (1 for each (1×1) cell), on bare bcc (110) faces of the class: metal", "what_changes": "the material, and with it the slab's cell and thickness", "about": "These values are gathered from the members' own records, and the series may have further members that aren't given here. A pair of members is compared in the methods that have both. The methods disagree on it if two put it in opposite orders, each by more than any stated margin, and it's otherwise too close to tell if one is within that margin. Signs are counted likewise. A percentage is null where the mean size is within the margin. Agreement between methods doesn't show that they're right.", "quantities": [{"quantity": "the mean energy of 1/2 F₂(g) → F(surface), in eV", "methods_and_checks": ["r²SCAN+rVV10, on the lowest structures that a search on learned potentials and DFT's relaxations found. A mean or a change counts from the starting surface. RPBE and rev-vdW-DF2 are single points on the r²SCAN+rVV10 structures and lattice, and of those only rev-vdW-DF2 has dispersion. The cell keeps the untreated lattice, so a modified layer can be strained. Energies have no zero-point, thermal or spin–orbit terms, and none is a barrier. Against measurements, r²SCAN+rVV10 overbound atoms on metals by a mean 12% of their bonds (28% for halogens), where RPBE erred by 5%, and its shifts of levels were off by 38%. Both missed our marks."], "members": [{"member": "bare Mo(110), at 14.3 per nm²", "note": "The added atoms lie on the surface, and break none of its back bonds.", "r²SCAN+rVV10": -4.28, "RPBE": -3.53, "rev-vdW-DF2": -3.95}, {"member": "bare Nb(110), at 13.0 per nm²", "note": "The added atoms lie on the surface, and break none of its back bonds.", "r²SCAN+rVV10": -5.14, "RPBE": -4.35, "rev-vdW-DF2": -4.75}, {"member": "bare W(110), at 14.2 per nm²", "note": "The added atoms lie on the surface, and break none of its back bonds.", "r²SCAN+rVV10": -4.16, "RPBE": -3.42, "rev-vdW-DF2": -3.85}], "agreement": {"margin": 0.03, "all methods": {"on_each_member's_sign": {"agree": 3, "disagree": 0}, "on_each_pair's_order": {"agree": 3, "disagree": 0}}, "RPBE against r²SCAN+rVV10": {"on_each_member's_sign": {"agree": 3, "disagree": 0}, "on_each_pair's_order": {"agree": 3, "disagree": 0}, "mean_difference": 0.76, "mean_absolute_difference_as_percent_of_the_mean_size": 16.8, "mean_absolute_difference_in_changes_between_members_as_percent_of_their_mean_size": 5.1}, "rev-vdW-DF2 against r²SCAN+rVV10": {"on_each_member's_sign": {"agree": 3, "disagree": 0}, "on_each_pair's_order": {"agree": 3, "disagree": 0}, "mean_difference": 0.343, "mean_absolute_difference_as_percent_of_the_mean_size": 7.6, "mean_absolute_difference_in_changes_between_members_as_percent_of_their_mean_size": 8.2}}}, {"quantity": "the change of the work function, in eV", "methods_and_checks": ["r²SCAN+rVV10, on the lowest structures that a search on learned potentials and DFT's relaxations found. A mean or a change counts from the starting surface. RPBE and rev-vdW-DF2 are single points on the r²SCAN+rVV10 structures and lattice, and of those only rev-vdW-DF2 has dispersion. The cell keeps the untreated lattice, so a modified layer can be strained. Energies have no zero-point, thermal or spin–orbit terms, and none is a barrier. Against measurements, r²SCAN+rVV10 overbound atoms on metals by a mean 12% of their bonds (28% for halogens), where RPBE erred by 5%, and its shifts of levels were off by 38%. Both missed our marks."], "members": [{"member": "bare Mo(110), at 14.3 per nm²", "r²SCAN+rVV10": 1.33, "RPBE": 1.26, "rev-vdW-DF2": 1.26}, {"member": "bare Nb(110), at 13.0 per nm²", "r²SCAN+rVV10": 0.35, "RPBE": 0.36, "rev-vdW-DF2": 0.41}, {"member": "bare W(110), at 14.2 per nm²", "r²SCAN+rVV10": 0.59, "RPBE": 0.53, "rev-vdW-DF2": 0.6}], "agreement": {"margin": 0.03, "all methods": {"on_each_member's_sign": {"agree": 3, "disagree": 0}, "on_each_pair's_order": {"agree": 3, "disagree": 0}}, "RPBE against r²SCAN+rVV10": {"on_each_member's_sign": {"agree": 3, "disagree": 0}, "on_each_pair's_order": {"agree": 3, "disagree": 0}, "mean_difference": -0.04, "mean_absolute_difference_as_percent_of_the_mean_size": 6.2, "mean_absolute_difference_in_changes_between_members_as_percent_of_their_mean_size": 8.2}, "rev-vdW-DF2 against r²SCAN+rVV10": {"on_each_member's_sign": {"agree": 3, "disagree": 0}, "on_each_pair's_order": {"agree": 3, "disagree": 0}, "mean_difference": 0.0, "mean_absolute_difference_as_percent_of_the_mean_size": 6.2, "mean_absolute_difference_in_changes_between_members_as_percent_of_their_mean_size": 13.3}}}]}